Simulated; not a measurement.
{"formula": "C11H8N2", "space_group": "Fdd2", "property": "orbital make-up of the electronic states", "method": {"name": "r²SCAN+rVV10, with Löwdin's projections of the states", "program": "our DFT code", "known_error": "In our tests on 61 crystals, our DFT code and VASP agreed within 0.05 eV on a centre and 1 point on a share nine times in ten, but another choice of orbitals often changes a share by 10 to 60% of itself, and typically moves a centre by 0.1 eV, or by 0.3 for an early metal's d and 0.7 for a metal's p."}, "notes": ["Our DFT code projects the states on free atoms' orbitals, made orthogonal by Löwdin's method, and our own script averages over energy, so counts and shares are approximate.", "A shell's centre is the mean energy of the middle 80% of its filled states, over all its element's atoms, and its marks are the means around their 10% and 90% points. Its count includes its share of the bonds, so a formally empty shell has one too.", "What a shell has below the lowest energy that is counted, as in the 2s bands of N, O and F, is left out, so its count can be short.", "Energies are from the valence-band top, and states are counted down to −12 eV. A shell may have gaps between its marks, so its centre is a mean and needn't be a level. Weight in a distant band can pull a mark far out, and the centre too.", "The shares of the highest filled and the lowest empty state are means over any states that are degenerate with them. Those within 0.3 eV can differ, since a flatter band nearby can outweigh that state.", "The rest of the states lies in shells that aren't named, such as most elements' outer s, or in no orbital, as between the atoms.", "The remaining notes are on the crystal's structure and ground state.", "In a crystal of molecules, the gap in r²SCAN+rVV10 was typically 35 to 45% narrower than by G₀W₀ in our tests."], "structure": {"cell": {"a": 10.891, "b": 12.403, "c": 12.129}, "sites": [["C", "8a", 0, 0, 0], ["C", "8a", 0, 0, 0.117], ["C", "8a", 0, 0, 0.3465], ["C", "16b", 0.0567, 0.4716, 0.1361], ["C", "16b", 0.09, 0.4556, 0.0283], ["C", "16b", 0.1107, 0.4898, 0.675], ["C", "16b", 0.1106, 0.4903, 0.7888], ["H", "16b", 0.0536, 0.2324, 0.3804], ["H", "16b", 0.0531, 0.2338, 0.5828], ["H", "16b", 0.084, 0.1619, 0.7433], ["H", "16b", 0.1067, 0.4448, 0.2077], ["N", "8a", 0, 0, 0.4621], ["N", "8a", 0, 0, 0.9045]], "relaxed_in": "r²SCAN+rVV10", "starting_structure": "a measured one from the Crystallography Open Database"}, "values": {"filled_shells": {"C 2p": {"electrons_per_atom": 2.8, "centre_eV": -4.91, "lower_mark_eV": -9.6, "upper_mark_eV": -0.8}, "H 1s": {"electrons_per_atom": 0.7, "centre_eV": -6.25, "lower_mark_eV": -9.8, "upper_mark_eV": -3.8}, "N 2p": {"electrons_per_atom": 3.3, "centre_eV": -4.38, "lower_mark_eV": -8.9, "upper_mark_eV": -1.5}}, "shares_within_0.3_eV_of_the_valence_band_top_percent": {"C 2p": 96, "N 2p": 3, "the rest": 1}, "shares_within_0.3_eV_of_the_conduction_band_bottom_percent": {"C 2p": 82, "N 2p": 14, "the rest": 4}, "shares_of_the_highest_filled_state_percent": {"C 2p": 97, "N 2p": 2, "the rest": 1}, "shares_of_the_lowest_empty_state_percent": {"C 2p": 81, "N 2p": 14, "the rest": 4}}, "ground_state": {"method": "r²SCAN+rVV10", "program": "our DFT code", "energy_above_hull_meV_per_atom": 242, "magnetic_order": "none"}, "notes_on_the_results": {"notes": ["The remaining notes are on the crystal's structure and ground state.", "Its volume ends 5% smaller than in the measured structure from which it began. The calculation leaves out thermal and zero-point expansion."]}, "run_times": {"this_property": ["Our DFT code, r²SCAN+rVV10 single point with density of states (42 atoms, 4×4×4 k-mesh, 9×9×9 k-mesh for the density of states): 57 s on 16 vCPUs (AMD EPYC)."]}}